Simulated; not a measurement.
{"formula": "Ti4GeSi7", "space_group": "I2_12_12_1", "property": "surface energy and work function", "of": {"face": "(0 1 1)", "termination": "half a plane of TiGeSi, with TiSi2 at 0.80 Å beneath it as cut"}, "method": {"name": "r²SCAN on a slab", "program": "dft", "known_error": "In our r²SCAN tests, work functions were 0.2 eV too low on average and up to 0.7 (37 faces of 16 crystals), and five elements' mean surface energies within 21% of measurement; compounds' are untested."}, "notes": ["The surface stress is rough: in our test on one face of a metal, it went from 0.8 to 1.9 N/m with the mesh and the thickness.", "The cut leaves half of one plane on each side, and a face that ends in a whole plane can have very different values.", "The cut breaks 26.3 Ti–Si (2.54 to 2.78 Å), 11.3 Si–Si (2.51 to 2.82 Å), 7.5 Ti–Ti (3.21 to 3.22 Å), 3.8 Ge–Si (2.58 to 2.84 Å) and 3.8 Ti–Ge (2.56 to 2.76 Å) bonds per nm², for the two new faces together.", "The slab is bare and stoichiometric. A learned potential (PET-OMat) chose its cut and starting positions, from which r²SCAN relaxed it. A reconstruction may have been missed, and no other thickness was tried."], "caution": "Some of these results are doubtful; see the notes after them.", "structure": {"cell": {"a": 8.28, "b": 8.553, "c": 9.618}, "sites": [["Ti", "4a", 0.2494, 0, 0.25], ["Ti", "4b", 0.25, 0.5006, 0], ["Ti", "4c", 0, 0.25, 0.3747], ["Ti", "4c", 0, 0.25, 0.8766], ["Ge", "4a", 0.5862, 0, 0.25], ["Si", "4a", 0.9164, 0, 0.25], ["Si", "8d", 0.0894, 0.0015, 0.0031], ["Si", "8d", 0.1624, 0.2509, 0.1257], ["Si", "8d", 0.1633, 0.2461, 0.6218]], "relaxed_in": "r²SCAN", "starting_structure": "an ordered model of a disordered alloy, made by putting other elements into a structure from the Materials Project or the Crystallography Open Database and relaxing it with the learned potential PET-OMat", "slab": {"atoms": 96, "thickness_A": 12.8, "surface_cell": {"a": 8.28, "b": 12.87, "gamma": 90.0}}}, "values": {"surface_energy_J_per_m2": 1.98, "work_function_eV": 4.21, "tensile_surface_stress_averaged_over_directions_N_per_m": 1.4, "outer_atoms_move_out_from_slab_middle_A": {"Ti": -0.13, "Ge": -0.1, "Si": 0.03}}, "ground_state": {"method": "r²SCAN", "program": "dft", "energy_above_hull_meV_per_atom": 45, "magnetic_order": "none"}, "notes_on_the_results": {"notes": ["Relaxing forms new Si–Si bonds of 2.46 Å in place of severed ones.", "It moves Si atoms by up to 1.2 Å, so the values are of a face that has rearranged, and may no longer end as it was cut.", "Another cut of this face gives 1.96 J/m², as the mean of its two sides.", "Another cut of this face gives 1.97 J/m², as the mean of its two sides."]}, "run_times": {"this_property": ["The learned potential PET-OMat, first guess at the structure, which DFT may not use (24 atoms): 13 s on 4 vCPUs (AMD EPYC).", "The learned potential PET-OMat, screening and relaxations of candidate slabs, 4 runs: from 1.7 min (at most 112 atoms, 1 face) to 3.9 min (at most 112 atoms, 13 faces) on 16 vCPUs, summing to 10 min.", "r²SCAN relaxation in a fixed cell, 6 runs (cell with vacuum): from 65 s (48 atoms, 25 k-points, 6 steps) to 4.8 min (96 atoms, 15 k-points, 13 steps) on 16 vCPUs (AMD EPYC), summing to 17 min.", "r²SCAN single point, 11 runs: from 59 s (24 atoms, 704 k-points) to 4.4 min (120 atoms, 24 k-points, cell with vacuum) on 16 vCPUs (AMD EPYC), summing to 24 min.", "Together these used 14 vCPU-hours.", "These runs were for 6 cuts of its faces together."]}}